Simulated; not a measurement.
{"formula": "BaZn2Sn2", "space_group": "P4/nmm", "property": "relaxed structure and formation energy", "method": {"name": "r²SCAN", "program": "dft", "known_error": "On alloys and other crystals with few anions or none in our tests, it missed measured formation enthalpies by 0.05 eV per atom and volumes by 1.5% on average."}, "notes": ["The values with spin–orbit coupling rest on a further run, with no atom moved. All the others leave it out.", "The hull is built from a list of measured and predicted phases of these elements, in the same method. Most of those were relaxed by a learned potential and then loosely by DFT, which in a few left the potential's cell as it was.", "The states at the Fermi level are averaged over about 0.1 eV.", "A label such as Zn1 counts that element's sites, in the structure's order.", "The formation energy is relative to bcc Ba, hcp Zn and grey Sn.", "The relaxed crystal is itself among the listed phases, one from the Materials Project.", "r²SCAN puts grey tin, the reference for Sn, about 0.1 eV per atom too far below white tin, the metal (against the real difference in Mehl et al., arXiv:2010.07168). So a metal's formation energy can be about 0.1 eV too high for each Sn atom, as our fit to measured intermetallics also finds, with a wide scatter. That changes its energy above the hull only where elemental Sn is a competing phase."], "structure": {"origin_choice": 2, "cell": {"a": 4.764, "c": 11.274}, "sites": [["Ba", "2c", 0.25, 0.25, 0.2421], ["Zn", "2a", 0.75, 0.25, 0], ["Zn", "2c", 0.25, 0.25, 0.6346], ["Sn", "2b", 0.75, 0.25, 0.5], ["Sn", "2c", 0.25, 0.25, 0.8722]], "relaxed_in": "r²SCAN", "before_relaxation": {"source": "a measured one from the Crystallography Open Database", "space_group": "P4/nmm", "origin_choice": 2, "cell": {"a": 4.69, "c": 11.33}, "sites": [["Ba", "2c", 0.25, 0.25, 0.248], ["Zn", "2a", 0.75, 0.25, 0], ["Zn", "2c", 0.25, 0.25, 0.614], ["Sn", "2b", 0.75, 0.25, 0.5], ["Sn", "2c", 0.25, 0.25, 0.866]]}}, "values": {"formation_energy_eV_per_atom": -0.468, "energy_above_hull_meV_per_atom": 0, "cohesive_energy_eV_per_atom": 2.77, "band_gap_eV": 0.0, "states_at_fermi_level_per_eV_per_atom": 0.25, "unenhanced_sommerfeld_coefficient_mJ_per_K2_per_mol_of_atoms": 0.59, "density_g_per_cm3": 6.56, "volume_Å3_per_atom": 25.59, "magnetic_order": "none", "formation_energy_with_spin_orbit_eV_per_atom": -0.468, "band_gap_with_spin_orbit_eV": 0.0, "states_at_fermi_level_with_spin_orbit_per_eV_per_atom": 0.25, "dimensions_of_bonding": 3, "is_polar": false, "nearest_neighbours_Å": {"Zn–Sn": 2.68, "Ba–Sn": 3.61}, "neighbours": {"Ba": "8 Sn (4 at 3.61 and 4 at 3.76 Å) and 8 Zn (4 at 3.62 and 4 at 3.64 Å) [1 more Sn at 4.17 Å]", "Zn1": "4 Sn at 2.78 Å, 4 Zn at 3.37 Å and 4 Ba at 3.62 Å", "Zn2": "5 Sn (1 at 2.68 and 4 at 2.82 Å) and 4 Ba at 3.64 Å", "Sn1": "4 Zn at 2.82 Å, 4 Sn at 3.37 Å and 4 Ba at 3.76 Å [distorted cuboctahedron]", "Sn2": "5 Zn (1 at 2.68 and 4 at 2.78 Å) and 4 Ba at 3.61 Å [1 more Ba at 4.17 Å]"}, "lowest_mixture_of_other_formulas": [{"formula": "BaSn2", "space_group": "P-3m1", "share_of_atoms": 0.508, "formation_energy_eV_per_atom": -0.696, "structure_is_from": "the Materials Project"}, {"formula": "BaZn13", "space_group": "Fm-3c", "share_of_atoms": 0.431, "formation_energy_eV_per_atom": -0.216, "structure_is_from": "the Materials Project"}, {"formula": "Sn", "share_of_atoms": 0.061}], "energy_above_that_mixture_meV_per_atom": -21}, "measured": ["Measured at an unlisted temperature: a = 4.690 Å and c = 11.330 Å (Zeitschrift für Naturforschung B 27, 1155, 1972; COD 7222661). The relaxed volume is 2.7% larger. In the measured cell, the relaxed fractional coordinates put every atom within 0.24 Å of its measured place.", "Measured: density 6.63 g/cm³ (CaBe2Ge2 type, measured density).", "Measured: volume 24.92 Å³/atom (diffraction)."], "notes_on_the_results": {"notes": ["DFT reaches this structure both by itself and after a learned potential has taken the relaxation's first steps. No distortion of lower symmetry was looked for, except any that an order of spins or orbitals brings, so the crystal may be unstable against one.", "Another structure of this formula, in space group P4/nmm too but with its atoms arranged differently, lies 9 meV per atom above the crystal.", "No lower state came from starting with parallel spins.", "Its electrons could fill whole bands, but these overlap the next by at least 0.84 eV."]}, "run_times": {"relaxation_and_ground_state": ["r²SCAN single point, 6 runs (10 atoms): from 6 s (128 k-points, light settings) to 20 s (128 k-points, spin-polarised, light settings) on 4 vCPUs (AMD EPYC), summing to 82 s.", "r²SCAN relaxation, 2 runs (10 atoms): 20 s (64 k-points, 4 steps) and 38 s (144 k-points, 5 steps) on 4 vCPUs (AMD EPYC).", "r²SCAN relaxation (10 atoms, 384 k-points, 4 steps): 18 s on 16 vCPUs (AMD EPYC).", "r²SCAN single point with band energies (10 atoms, 192 k-points, bands at 101 k-points): 11 s on 16 vCPUs (Intel Xeon).", "r²SCAN single point with density of states (10 atoms, 72 k-points, 576-point k-mesh for the density of states): 13 s on 4 vCPUs (AMD EPYC).", "r²SCAN+SOC single point with density of states (10 atoms, 72 k-points, 576-point k-mesh for the density of states): 54 s on 16 vCPUs (AMD EPYC).", "Together these used 32 vCPU-minutes."]}}